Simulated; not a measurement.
{"formula": "Hf3VTe8", "space_group": "R-3m", "property": "plasma frequency and Fermi velocity", "method": {"name": "r²SCAN+rVV10", "program": "The DFT code and BoltzTraP2 26.3.1", "known_error": "In our tests on 28 metals, its plasma frequencies missed the measured ones by 13% in the median and were mostly too high, most of all in the magnets Fe and FeSn, at 1.7 and 2.6 times the measured."}, "notes": ["BoltzTraP2 interpolated the bands from 1233 irreducible k-points. The sums over the Fermi surface are at 300 K, without spin–orbit coupling, averaged over magnetic domains. The plasma frequency is Drude's, unscreened. All electrons are taken to have one mean free path λ, which isn't calculated. Correlations that make electrons heavier are left out.", "These are the figures of the magnetic order that is given, and can change much with that order.", "The remaining notes are on the crystal's structure and ground state.", "r²SCAN+rVV10 can give a metal moments that are too large, or that the real one lacks, and can choose the wrong order."], "caution": "The crystal's structure or ground state is in some doubt; see the notes after the results.", "values": {"plasma_frequency_eV": 1.89, "rms_fermi_velocity_1e5_m_per_s": 3.34, "resistivity_times_mean_free_path_1e-16_ohm_m2": 64.1, "lowest_plasma_frequency_eV": 0.81, "highest_plasma_frequency_eV": 2.24, "resistivity_times_mean_free_path_along_best_axis_1e-16_ohm_m2": 48.2, "resistivity_times_mean_free_path_along_worst_axis_1e-16_ohm_m2": 188, "spin_polarisation_of_current_percent": -56}, "structure": {"cell": {"a": 7.766, "c": 21.033}, "sites": [["Hf", "9d", 0.5, 0, 0.5], ["V", "3b", 0, 0, 0.5], ["Te", "6c", 0, 0, 0.2521], ["Te", "18h", 0.1623, 0.8377, 0.5828]], "relaxed_in": "r²SCAN+rVV10", "starting_structure": "a calculated one from the Alexandria database"}, "ground_state": {"method": "r²SCAN+rVV10", "program": "dft", "energy_above_hull_meV_per_atom": 52, "magnetic_order": "ferromagnetic", "kind_of_order_is_decided_in_this_method": false}, "notes_on_the_results": {"notes": ["The plasma frequency is 2.24 eV in the ab plane and 0.81 along c, with a root mean square of 1.89.", "The resistivity times λ is 48.2 × 10⁻¹⁶ Ω m² in the ab plane and 188 along c, with a harmonic mean of 64.1.", "The mean plasma frequency is 0.88 eV for the majority spin and 1.67 eV for the minority spin, which add in squares. In these sums the two spins have 0.29 and 0.08 states per eV and atom, with root-mean-square velocities of 1.77 and 6.32 × 10⁵ m/s. With one relaxation time, the current's spin polarisation is 56%, in favour of the minority spin.", "The remaining notes are on the crystal's structure and ground state.", "The crystal's relaxation began in space group C2/m with 12 atoms in the primitive cell, and ended within 0.03 Å of the higher symmetry of space group R-3m.", "The magnetic order is undecided, since the lowest states are too close to rank with confidence."]}, "run_times": {"this_property": ["r²SCAN+rVV10 single point with band energies, 8 runs (12 atoms, 288 k-points, spin-polarised): from 55 s (bands at 168 k-points) to 2.6 min (bands at 320 k-points) on 16 vCPUs (AMD EPYC), summing to 13 min.", "BoltzTraP2, band interpolation and Boltzmann transport, 4 runs (12 atoms): from 5 s (9 bands, 57 irreducible k-points) to 12 s (10 bands, 1,233 irreducible k-points) on 4 vCPUs (AMD EPYC), summing to 29 s.", "Together these used 3.4 vCPU-hours."]}}